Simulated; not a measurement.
{"formula": "Cu4CdZnSn2S8", "space_group": "P-42m", "property": "point defect", "of": {"defect": "N on S's site", "site": ["S", "4n", 0.2558, 0.2558, 0.6303]}, "method": {"name": "r²SCAN supercell at one k-point, searched from several starting structures in PBEsol, corrected for its size, and set against HSE06's band edges", "program": "VASP 6.6.1, with our DFT code for the band edges and the permittivity, and pydefect 0.10.1 for the correction", "known_error": "Twenty-four acceptors' levels were 0.26 eV from measured ones on average, and mostly too deep; formation energies were 0.5 eV off for Schottky and Frenkel pairs, nearly all in halides, and a like calculation of neutral oxygen vacancies was 0.8 eV off."}, "notes": ["N₂ is taken as no richer than at 1000 K and 1 bar, and all else is at 0 K.", "Only the nearest neighbours are listed, so longer bonds may be left out.", "The remaining notes are on the crystal's structure and ground state.", "r²SCAN puts Cu's and Ag's filled d levels too high, so such a compound's gap is typically 0.6 to 1.1 eV too narrow, and can close."], "caution": "Some of these results are doubtful; see the notes after them.", "values": {"host_band_gap_eV": 1.14, "stable_charges": [0, -1], "transition_levels": [{"charges": "0/-1", "above_valence_band_eV": 0.06, "below_conduction_band_eV": 1.07, "kind": "shallow acceptor"}], "formation_energy_with_fermi_level_at_valence_band_top_eV": {"0": 3.26, "-1": 3.32}, "formation_energy_with_fermi_level_in_mid_gap_eV": 2.75, "growth_for_these_energies": {"favours_the_defect": "most", "chemical_potentials_from_elements_at_0_K_eV": {"N": -1.03, "S": -0.84}, "in_equilibrium_with": ["the phases into which the crystal would decompose, in its place", "elemental Cu", "N₂ gas at 1000 K and 1 bar", "solid SnS from the Materials Project", "solid Cu₃SnS₄ from Alexandria"]}}, "structure": {"cell": {"a": 5.488, "c": 10.894}, "sites": [["Cu", "4m", 0, 0.5, 0.256], ["Cd", "1a", 0, 0, 0], ["Zn", "1b", 0.5, 0.5, 0.5], ["Sn", "1c", 0, 0, 0.5], ["Sn", "1d", 0.5, 0.5, 0], ["S", "4n", 0.2569, 0.2569, 0.142], ["S", "4n", 0.2558, 0.2558, 0.6303]], "relaxed_in": "r²SCAN", "starting_structure": "a calculated one from the Materials Project"}, "ground_state": {"method": "r²SCAN", "program": "our DFT code", "energy_above_hull_meV_per_atom": 10, "magnetic_order": "none"}, "notes_on_the_results": {"notes": ["Charges from +1 to −1 were calculated, in a supercell of 64 atoms whose images lie 11.0 Å apart. There, at one mean-value k-point, away from Γ, VASP relaxed ten defect structures with PBEsol, and then, with r²SCAN, the best at each charge that the defect held. A relaxation stops, often at its first step in the second functional, once it is predicted to gain under 4 meV more in the first or 8 meV in the second, and that gain is counted. One that runs out of steps may have up to 50 meV left. The size correction (after Kumagai and Oba) uses a static permittivity of 11.0 to 11.5 by axis, from our DFT code's perturbation theory with r²SCAN. That functional gives this crystal a direct gap of only 0.31 eV, so the permittivity is a rough one, from a coarse k-mesh that avoids the points of high symmetry. Of two sites it is on the one that is lowest at a charge of −1, by 0.08 eV in PBEsol. Its other charges were started only there, and on another site its levels may differ.", "Aligned by the mean electrostatic potential, HSE06's valence-band top lies 0.68 eV below r²SCAN's, and its conduction-band bottom 0.12 eV above r²SCAN's, whose gap is 0.33 eV with the supercell's settings. These values leave out spin–orbit coupling, which narrows the ground state's gap by 0.02 eV. Unless it is said below, a deep level stays put while those edges move, so its depth changes by that edge's shift.", "The level (0/−1) is shallow: no deeper state of its hole was found by a search that began in PBEsol, and a hydrogen-like model with a calculated band mass of 0.61 free-electron masses binds it by roughly 0.064 eV.", "At a charge of −1, it has 2 Cu at 1.97 Å, 1 Zn at 1.98 Å and 1 Sn at 2.04 Å, where S had 2 Cu at 2.30 Å, 1 Zn at 2.37 Å and 1 Sn at 2.44 Å.", "These energies put the crystal 10 meV per atom above its competing phases of other formulas, which is within the functional's error, so it is taken as level with them, which narrows the chemical potentials' range or fixes them.", "These numbers aren't settled, and are only for information. With the Fermi level at the valence-band top, the formation energy came out at 5.74 eV at a charge of +1."]}, "run_times": {"this_property": ["Our DFT code, r²SCAN single point (16 atoms, 36 k-points): 11 s on 4 vCPUs (Intel Xeon).", "Our DFT code, HSE06 single point with band energies (16 atoms, 75 k-points, bands at 4 k-points): 4.2 min on 16 vCPUs (Intel Xeon).", "Our DFT code, r²SCAN single point with band energies (16 atoms, 64 k-points, bands at 4 k-points): 12 s on 4 vCPUs (Intel Xeon).", "Our DFT code, r²SCAN DFPT permittivity and Born charges with their ground state (16 atoms, 32 k-points): 3.0 min on 16 vCPUs (Intel Xeon).", "Our DFT code, r²SCAN DFPT Γ-point phonons with their ground state (16 atoms, 32 k-points): 17 min on 16 vCPUs (Intel Xeon).", "pydefect, finite-size charge corrections, 9 runs: 2 to 3 s each on 4 vCPUs, summing to 25 s.", "Its runs, timed or not, include those on the perfect crystal, and any on an element, but not those behind its hull of competing phases."]}}